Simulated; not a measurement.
{"formula": "BaFe4B4", "space_group": "P4_2/n", "property": "magnetic ground state among collinear orders", "method": {"name": "r²SCAN", "program": "dft", "known_error": "On metals of V to Ni other than oxides and halides in our tests, it told rightly whether a magnet has a net moment or is an antiferromagnet in 82 of 96, made strong magnets' net moments 14% too large on average, and gave moments to 13 of 22 that have no magnetic order. Its competing phases and elements may have used any of our builds. Put on one zero, their energies agreed within 0.13 meV per atom in nine of ten, but about one magnetic run in fifty ended in another state."}, "notes": ["The moments are spins alone, and a site's is that within a sphere whose radius is about 0.4 of its atom's shortest bond.", "r²SCAN puts the magnetic metals Cr, Fe and Co too low in energy beside many of their compounds, so one that has been made can seem unstable, most of all where that element is among its competing phases.", "Plain r²SCAN's moments in the antiferromagnetic metals that we tested were about right where the measured ones are large, but 1 to 2 μB too high where those are about 2 μB or less. Plain r²SCAN also gives moments, small or large, to many metals that have no magnetic order."], "caution": "Some of these results are doubtful; see the notes after them.", "values": {"magnetic_order": "antiferromagnetic", "kind_of_order_is_decided_in_this_method": true, "net_moment_μB_per_formula_unit": 0.0, "site_moments_μB": {"Fe": [2.08, -2.08]}, "list_of_orders": [{"order": "the ground state's order (spins opposed in all of the Fe–Fe pairs at 2.48 Å, half at 2.61 Å, none at 2.99 Å, all at 3.88 Å and all at 4.23 Å)", "energy_meV_per_magnetic_atom": -53}, {"order": "spins opposed in none of the Fe–Fe pairs at 2.48 Å, none at 2.61 Å, all at 2.99 Å, none at 3.88 Å and all at 4.23 Å", "energy_meV_per_magnetic_atom": -3.5}, {"order": "parallel spins", "energy_meV_per_magnetic_atom": 0}, {"order": "spins opposed in all of the Fe–Fe pairs at 2.48 Å, half at 2.61 Å, none at 2.99 Å, all at 3.88 Å and none at 4.23 Å", "energy_meV_per_magnetic_atom": 4.5}]}, "structure": {"origin_choice": 2, "cell": {"a": 7.389, "c": 3.86}, "sites": [["Ba", "2a", 0.25, 0.25, 0.25], ["Fe", "8g", 0.121, 0.6342, 0.1326], ["B", "8g", 0.0544, 0.9193, 0.1349]], "relaxed_in": "r²SCAN", "starting_structure": "a guess, made by putting other elements into a known structure and scaling its cell"}, "ground_state": {"method": "r²SCAN", "program": "dft", "energy_above_hull_meV_per_atom": 259}, "notes_on_the_results": {"notes": ["By their coarse meshes of k-points, the list's energies can be several meV off.", "Spins are opposed in all of the Fe–Fe pairs at 2.56 Å and in half at 2.65 Å.", "This is the lowest state found from 34 collinear starts. The list's distances and energies, per Fe, are from rougher runs with fewer k-points, on the structure relaxed from parallel spins. With the two compared states relaxed and with the full k-points, this state lies 82 meV per Fe below parallel spins. The list leaves out further states, from +12.6 up."]}}